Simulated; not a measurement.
{"formula": "Mn3Pt12Zn", "space_group": "P4/mmm", "property": "magnetocrystalline anisotropy and orbital moments", "method": {"name": "r²SCAN with spin–orbit coupling, in the projected form, by second variation, summed by tetrahedra", "program": "dft", "known_error": "On 20 ferromagnetic metals in our tests, given their measured structures and orders, it had the measured easy direction for 16 and the anisotropy constant within a factor of two for 10, but another order can reverse its sign. r²SCAN has no unique form for spins that can tilt. On 60 random magnets with small cells, in the DFT code but with smearing, older PAW data and coarser k-meshes, the spin–orbit part in its multicollinear form, which we trust less, differed from the projected form's by a median of 21%, and had the other sign for 6. In the projected form, second variation came within 10% of self-consistent runs for 56 of the 58 of those that had both."}, "notes": ["With so heavy an element, second variation can be a third off a self-consistent result.", "The anisotropy is for 0 K, and includes the dipolar energy. We haven't tested the orbital moments against measurements.", "An element's sites are numbered as they come in the structure.", "The remaining notes are on the crystal's structure and ground state.", "r²SCAN can give a metal moments that are too large, or that the real one lacks, and can choose the wrong order."], "values": {"anisotropy_constant_MJ_per_m3": -0.46, "anisotropy_energy_meV_per_magnetic_atom": -0.23, "easy_plane_at_right_angles_to": "c", "direction_is_clear_of_the_k_point_error": true, "field_that_turns_it_out_of_the_plane_T": 1.7, "spin_magnetisation_T": 0.68, "orbital_moments_μB": {"spins along c": {"Mn1": 0.022, "Mn2": 0.022, "Pt1": 0.032, "Pt2": 0.0, "Pt3": 0.02, "Pt4": 0.023, "Pt5": 0.006}, "spins along a": {"Mn1": 0.02, "Mn2": 0.025, "Pt1": 0.032, "Pt2": 0.008, "Pt3": 0.014, "Pt4": 0.027, "Pt5": 0.002}}}, "structure": {"cell": {"a": 3.905, "c": 15.618}, "sites": [["Mn", "1a", 0, 0, 0], ["Mn", "2g", 0, 0, 0.2512], ["Pt", "1c", 0.5, 0.5, 0], ["Pt", "1d", 0.5, 0.5, 0.5], ["Pt", "2h", 0.5, 0.5, 0.2507], ["Pt", "4i", 0, 0.5, 0.1253], ["Pt", "4i", 0, 0.5, 0.3756], ["Zn", "1b", 0, 0, 0.5]], "relaxed_in": "r²SCAN", "starting_structure": "a calculated one from the Alexandria database"}, "ground_state": {"method": "r²SCAN", "program": "dft", "energy_above_hull_meV_per_atom": 0, "magnetic_order": "ferromagnetic"}, "notes_on_the_results": {"notes": ["Spin–orbit coupling is added to the collinear state by second variation. In r²SCAN the spin moments within atomic spheres are Mn1 4.06, Mn2 4.05, Pt1 0.27, Pt3 0.19, Pt4 0.24, Pt5 0.10 μB.", "The spins lie in the plane at right angles to c. Along c they cost 0.226 meV per magnetic atom more, so K = −0.46 MJ/m³, to within about 0.13 from the k-points and how they are summed.", "In meV per magnetic atom, the energy along a less that along c is made of −0.178 from spin–orbit coupling in second variation with smearing, −0.017 from removing the smearing and −0.031 from the dipolar fields between the atoms (without a sample's shape). Half the change in each element's spin–orbit energy is Mn +0.031, Pt −0.056, Zn +0.001. That splits what two elements cause together equally between them, and would add up to the first part if second order were exact. Here the shares add up to −0.023, which is far from it, so they are at best a rough guide to which element causes the anisotropy.", "Orbital moments are means over a site's atoms, projected on orthogonalised (Löwdin) atomic orbitals, in second variation, and positive where parallel to the atom's spin.", "As a magnet it has no easy axis, and so no magnetic hardness.", "The dipolar part is summed over the spin density of the run without spin–orbit coupling. It leaves out each atom's field on itself, taking an atom to be all the points that lie nearest to it.", "In its projected form, r²SCAN sees the spin density only along the direction that is being tested, so a tilt of the spins away from that direction has no exchange field.", "By the DFT code's own check, second variation's spin–orbit part may be off even in sign, through terms of higher order in the coupling or too coarse a k-mesh.", "The finest k-mesh has 5,400 points. The directions' energies are summed on it by tetrahedra, which have no smearing but converge more slowly with the k-mesh. The density, the spin and orbital moments and the elements' shares have a Gaussian smearing of 0.1 eV. The PAW data and the cutoff, of 627 eV, are the defaults of the DFT code."]}, "run_times": {"this_property": ["r²SCAN single point (16 atoms, 200 k-points, spin-polarised): 38 s on 8 vCPUs (Intel Xeon).", "NumPy and SciPy, dipolar sum over the spin density: 9 s on 8 vCPUs (Intel Xeon).", "r²SCAN single point with force-theorem magnetic anisotropy, continued from the converged state, 2 runs (16 atoms, 200 k-points, spin-polarised): 5.0 min (1,600-point k-mesh for the non-self-consistent bands) and 10 min (5,400-point k-mesh for the non-self-consistent bands) on 8 vCPUs (Intel Xeon).", "Together these used 2.2 vCPU-hours."]}}